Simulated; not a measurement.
{"property": "how strain changes a hop's barrier", "host": "rock-salt MgO", "formula": "MgO", "defect": "an interstitial Cu", "symbol": "Cu_i", "method": "Plane-wave PAW DFT, in a supercell of 160 sites with one k-point away from Γ, Gaussian smearing of 0.01 eV and no symmetry, at 0 K and without vibrations, dispersion or spin–orbit coupling. The starts are the lowest form and the highest saddle of the lowest path for long-range travel that a search with elastic bands had found in r²SCAN, without strain and with an older build. r²SCAN relaxed the atoms to 0.005 eV/Å without strain, and to 0.01 at each strain of the series. The saddle, to twice those forces, came from a minimum-mode search that tested its curvature and order once but not its ends, and was mostly followed by relaxations across that mode and our own Newton steps along it. HSE06 and PBEsol each moved the atoms again, without strain. Each method has its own lattice and elastic constants, and its cutoff's middle is 570 eV in r²SCAN, 510 eV in HSE06 and 510 eV in PBEsol. Each relaxed cell was searched for lower electronic states. A strained one starts from the unstrained structure and magnetic order, so another form may come lower under strain. Dipoles come from the stress less the perfect supercell's, averaged over the defect's own symmetry. Charged formation energies have Kumagai and Oba's correction, with r²SCAN's static permittivity and its slope in the strain. Their dipoles take the band edge's own slope, in place of the program's estimated offset. A barrier is a plain difference of energies.", "known_error": "This kind missed its check against measurements. The main methods missed five measured migration volumes, all small, by 93% of their mean size on average. Only one was in a host with a gap, germanium, where r²SCAN has the right sign but over twice the size. No saddle's anisotropy was checked. A migration volume can depend on the supercell's size, mostly in oxides and Ge. In r²SCAN a larger supercell changed 13 of 77 migration volumes by over 10% and 0.5 Å³, with a median of 19% among those. Ten of them were among the 32 in oxides, and two among the five in Ge.", "definitions": "Strain and stress are positive in tension. The conventional cell's a lies along x and its b in the plane of x and y, and tensors are listed as xx, yy, zz, yz, xz and xy. The elastic dipole is minus the formation energy's slope in the strain, with the atoms' chemical potentials fixed. The relaxation volume is that energy's slope in the pressure, where 1 Å³ is 6.24 meV/GPa. It's the crystal's change of volume at a fixed number of sites. An atom's listed neighbours are only its nearest, and may leave out bonds that are over about a tenth longer. A charged defect's values depend on where its electrons go, and have the Fermi level tied to the valence band's top unless they name the conduction band. Where a strain splits either edge, dipoles and slopes take its mean. The barrier is the saddle's energy over the lowest form's, which needn't lie beside it, and leaves out the defect's formation. The migration dipole is the saddle's less the mean over the lowest form's orientations, and a positive migration volume means that pressure raises the barrier. Under biaxial strain the crystal is a film on the named plane with a free face, and under uniaxial stress a bar along the named direction with free sides, both by linear elasticity. Slopes are for the printed orientation under each equivalent plane or direction. The series takes at each sign the one that lowers the energy most, as if the defect could turn, and does so for the form and the saddle separately, so it gives the easiest copy of this hop, which needn't be enough for long-range travel. The barrier's slopes hold only while a strain splits the lowest form's orientations by less than kT.", "notes": ["This charge needn't be the stable one at a given Fermi level.", "At a uniaxial strain of +1% in r²SCAN, the lowest form may have changed its form, as an atom moved 0.48 Å."], "host_crystal": {"space_group": "Fm-3m", "a_b_c_Å": {"r²SCAN": [4.204, 4.204, 4.204], "HSE06": [4.202, 4.202, 4.202], "PBEsol": [4.215, 4.215, 4.215]}, "volume_per_atom_Å3": {"r²SCAN": 9.29, "HSE06": 9.27, "PBEsol": 9.36}, "bulk_modulus_GPa": {"r²SCAN": 167, "HSE06": 167, "PBEsol": 157}, "elastic_constants_in_r²SCAN_GPa": {"C11": 310, "C12": 95, "C44": 157}, "band_gap_eV": {"r²SCAN": 5.69, "HSE06": 6.55, "PBEsol": 4.62}, "gap_under_pressure_meV_per_GPa": {"r²SCAN": 61.2, "HSE06": 64.5, "PBEsol": 61.0}}, "lowest_form": {"charge": 1, "net_spin_μB": 0, "structure_in_r²SCAN": {"point_group_within_0.1_Å": "-43m", "in_words": "One Cu lies between the sites, with 4 O at 1.95 Å and 4 Mg at 2.19 Å. The host's other largest moves are Mg by 0.37 Å, Mg by 0.37 Å, Mg by 0.37 Å and Mg by 0.37 Å.", "nearest_atoms_Å": ["Cu 0.00 0.00 0.00", "O -1.13 1.13 1.12", "O -1.12 -1.12 -1.13", "O 1.13 1.13 -1.12", "O 1.12 -1.12 1.13", "Mg -1.26 1.26 -1.26", "Mg -1.26 -1.26 1.26", "Mg 1.26 1.26 1.26", "Mg 1.26 -1.26 -1.26"]}, "Bader_charges_and_volumes_in_r²SCAN": "Cu +0.36 e and 9.8 Å³; the perfect host's Mg +1.74 e and 4.4 Å³; the perfect host's O -1.74 e and 14.1 Å³", "elastic_dipole_eV": {"r²SCAN": [21.6, 21.6, 21.6, 0.0, 0.0, 0.0], "HSE06": [21.4, 21.4, 21.4, 0.0, 0.0, 0.0], "PBEsol": [20.7, 20.7, 20.7, 0.0, 0.0, 0.0]}, "relaxation_volume_Å3": {"r²SCAN": 20.8, "HSE06": 20.6, "PBEsol": 21.1}, "relaxation_volume_with_the_Fermi_level_at_the_conduction_band_Å3": {"r²SCAN": 30.6, "HSE06": 30.9, "PBEsol": 30.8}}, "saddle": {"charge": 1, "net_spin_μB": 0, "structure_in_r²SCAN": {"point_group_within_0.1_Å": "mmm", "in_words": "One Cu lies between the sites, with 2 O at 1.77 Å and 2 Mg at 2.09 Å. One Mg has 2 O at 1.87 Å, 1 Cu at 2.09 Å, 2 O at 2.11 Å and 1 Mg at 2.56 Å, and lies 0.61 Å from a site of Mg, which in the perfect crystal has 6 neighbours at a mean 2.10 Å. The host's other largest moves are Mg by 0.60 Å.", "nearest_atoms_Å": ["Mg 0.00 -0.74 -0.74", "Cu 0.00 0.74 0.74", "O 0.00 2.00 -0.51", "O 0.00 -0.52 1.99", "O 0.00 -2.57 -0.35", "O 0.00 -0.35 -2.56", "Mg 0.00 2.22 2.21", "O 2.04 -0.35 -0.35", "O -2.04 -0.35 -0.36", "Mg 0.00 -2.55 -2.55"]}, "Bader_charges_and_volumes_in_r²SCAN": "Cu +0.37 e and 10.4 Å³; Mg +1.70 e and 4.3 Å³", "elastic_dipole_eV": {"r²SCAN": [9.8, 29.3, 29.3, 4.6, 0.0, 0.0], "HSE06": [9.6, 29.1, 29.1, 4.3, 0.0, 0.0], "PBEsol": [9.6, 28.0, 28.0, 4.8, 0.0, 0.0]}, "relaxation_volume_Å3": {"r²SCAN": 21.9, "HSE06": 21.7, "PBEsol": 22.3}, "relaxation_volume_with_the_Fermi_level_at_the_conduction_band_Å3": {"r²SCAN": 31.7, "HSE06": 32.1, "PBEsol": 32.0}}, "hop": {"largest_moves_between_its_ends": "Cu by (2.1, 0.0, 0.0) Å", "barrier_eV": {"r²SCAN": 0.2, "HSE06": 0.27, "PBEsol": 0.19}, "migration_dipole_eV": {"r²SCAN": [-11.8, 7.7, 7.7, 4.6, 0.0, 0.0], "HSE06": [-11.8, 7.7, 7.7, 4.3, 0.0, 0.0], "PBEsol": [-11.1, 7.3, 7.3, 4.8, 0.0, 0.0]}, "migration_volume_Å3": {"r²SCAN": 1.2, "HSE06": 1.2, "PBEsol": 1.2}, "slopes_of_the_barrier": {"meV_per_%_of_biaxial_strain": {"(0 0 1), (0 1 0)": {"r²SCAN": 88, "HSE06": 90, "PBEsol": 84}, "(1 0 0)": {"r²SCAN": -227, "HSE06": -230, "PBEsol": -215}}, "meV_per_%_of_strain_under_uniaxial_stress": {"[1 1 0], [1 -1 0], [1 0 -1], [1 0 1]": {"r²SCAN": 42, "HSE06": 43, "PBEsol": 39}, "[0 1 1]": {"r²SCAN": -156, "HSE06": -155, "PBEsol": -152}, "[0 1 -1]": {"r²SCAN": -59, "HSE06": -65, "PBEsol": -50}}}, "classical_rates_with_an_assumed_prefactor_of_1e13_per_s": {"at_400_°C": {"log10_of_hops_per_s": {"r²SCAN": 11.5, "HSE06": 11.0, "PBEsol": 11.6}, "factor_at_1_GPa_of_pressure": {"r²SCAN": 0.88, "HSE06": 0.88, "PBEsol": 0.88}, "range_of_the_methods_in_decades": 0.6}}}, "agreement_of_the_methods": "Each of the defect's volumes and slopes has 3 methods. Of the 10 that aren't close to zero, they agree on every sign, and their range is a median 3% of the largest size.", "series_in_r²SCAN": {"hydrostatic_pressure": {"volume_change_%": [-1.5, 0.0, 1.5], "pressure_GPa": [2.58, 0.0, -2.42], "lowest_form": {"mean_distance_from_Cu_to_its_4_nearest_O_Å": [1.941, 1.95, 1.959]}, "saddle": {"mean_distance_from_Cu_to_its_2_nearest_O_Å": [1.769, 1.774, 1.779]}, "barrier_eV": [0.214, 0.196, 0.177]}, "biaxial_strain_on_(0 0 1)_unless_another_is_named": {"strain_%": [-2.0, -1.0, 0.0, 1.0, 2.0], "stress_GPa": [-7.88, -3.7, 0.0, 3.26, 6.12], "volume_change_per_unit_strain": 1.39, "lowest_form": {"mean_distance_from_Cu_to_its_4_nearest_O_Å": [1.943, 1.945, 1.95, 1.961, 1.975]}, "saddle": {"plane": ["(0 0 1)", "(0 0 1)", null, "(1 0 0)", "(1 0 0)"], "mean_distance_from_Cu_to_its_2_nearest_O_Å": [1.772, 1.773, 1.774, 1.786, 1.798]}, "barrier_eV": [0.158, 0.149, 0.196, 0.03, null], "notes": ["Where the barrier is null for no other reason, the saddle's structure has come level with the lowest form or below it, so the hop has changed."]}, "uniaxial_stress_along_[1 1 0]_unless_another_is_named": {"strain_%": [-1.0, 0.0, 1.0], "stress_GPa": [-3.4, 0.0, 3.19], "volume_change_per_unit_strain": 0.66, "lowest_form": {"mean_distance_from_Cu_to_its_4_nearest_O_Å": [1.947, 1.95, 1.99]}, "saddle": {"direction": ["[1 1 0]", null, "[0 1 1]"], "mean_distance_from_Cu_to_its_2_nearest_O_Å": [1.773, 1.774, 1.776]}, "barrier_eV": [0.164, 0.196, 0.087]}}, "run_times": ["r²SCAN relaxation and search for lower states of the perfect supercell, in the DFT code (160 atoms): 104 s on 8 vCPUs (AMD EPYC).", "r²SCAN relaxation and search for lower states, in the DFT code (161 atoms): 232 s on 8 vCPUs (AMD EPYC).", "r²SCAN relaxations and searches for lower states under strain of the perfect supercell, in the DFT code, 5 runs (160 atoms): 140 to 279 s each on 8 vCPUs (AMD EPYC).", "r²SCAN relaxations and searches for lower states under strain, in the DFT code (161 atoms): 1,750 s on 8 vCPUs (Intel Xeon).", "r²SCAN saddle search and search for lower states, in the DFT code (161 atoms): 425 s on 8 vCPUs (AMD EPYC).", "r²SCAN saddle searches and searches for lower states under strain, in the DFT code (161 atoms): 1,028 s on 8 vCPUs (AMD EPYC).", "HSE06 relaxation and search for lower states of the perfect supercell, in the DFT code (160 atoms): 27 s on one H100.", "HSE06 relaxation and search for lower states, in the DFT code (161 atoms): 23 s on one H200.", "HSE06 saddle search and search for lower states, in the DFT code (161 atoms): 25 s on one H200.", "PBEsol relaxation and search for lower states of the perfect supercell, in the DFT code (160 atoms): 60 s on 8 vCPUs (AMD EPYC).", "PBEsol relaxation and search for lower states, in the DFT code (161 atoms): 72 s on 8 vCPUs (AMD EPYC).", "PBEsol saddle search and search for lower states, in the DFT code (161 atoms): 79 s on 8 vCPUs (AMD EPYC)."]}